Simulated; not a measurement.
{"formula": "Rb3PtH5", "space_group": "P4/mbm", "property": "quasiparticle band gap", "method": {"name": "G₀W₀ from r²SCAN, without phonons or spin–orbit coupling, but for the values that name the coupling", "program": "dft", "known_error": "In our tests on nine compounds of Fe, Co, Ni, Ru or Pt without moments, whose gaps are under 3 eV, G₀W₀ from r²SCAN missed the measured gap by 0.25 eV on average, and was usually too wide."}, "notes": ["For the gap with spin–orbit coupling, each band edge is moved as the coupling moves it in r²SCAN.", "Excitons absorb light below this gap: by some tens of meV in a covalent semiconductor, by up to several tenths of an eV in an oxide, and by 1 to 4 eV where molecular ions or separate groups, such as NO₂⁻ or VO₄³⁻, hold them.", "The DFT code gives the quasiparticle levels, and our own scripts extrapolate them in plane waves and k-points and interpolate them onto a denser mesh of k-points.", "Coordinates of k are in the reciprocal axes of the conventional cell."], "structure": {"cell": {"a": 7.726, "c": 5.96}, "sites": [["Rb", "2a", 0, 0, 0], ["Rb", "4h", 0.184, 0.684, 0.5], ["Pt", "2d", 0, 0.5, 0], ["H", "2b", 0, 0, 0.5], ["H", "8k", 0.3921, 0.8921, 0.1931]], "relaxed_in": "r²SCAN", "starting_structure": "a calculated one from the Materials Project"}, "values": {"band_gap_eV": 5.14, "gap_type": "indirect", "valence_top_at": "Z", "conduction_bottom_at": "near k = (0.33, 0.33, 0)", "least_direct_gap_eV": 5.7, "least_direct_gap_at": "Z", "numerical_error_eV": 0.07, "quasiparticle_weight_at_valence_top": 0.78, "quasiparticle_weight_at_conduction_bottom": 0.84, "gap_between_the_same_states_in_r²SCAN_eV": 3.03, "gap_between_the_same_states_with_bare_exchange_eV": 9.9, "band_gap_with_spin_orbit_eV": 5.12, "least_direct_gap_with_spin_orbit_eV": 5.49}, "ground_state": {"method": "r²SCAN", "program": "dft", "energy_above_hull_meV_per_atom": 4, "band_gap_eV": 3.03, "band_gap_with_spin_orbit_eV": 3.01, "magnetic_order": "none"}, "notes_on_the_results": {"notes": ["On 16 k-points, with the screening and the empty bands cut off at 100 eV, G₀W₀'s gap is an unconverged 4.99 eV. Extrapolating the mesh, from 8 and 16 points, changes that by 0.00 eV. Extrapolating the basis, by runs with harder PAW files and cutoffs of up to 260 eV on a coarser mesh, and by a remainder that is fitted to higher cutoffs in small cells, changes it by +0.15 eV. An edge lies between the mesh's points, where the correction is interpolated. The numerical error is about ±0.07 eV, mostly from the basis."]}, "run_times": {"this_property": ["G₀W₀@r²SCAN quasiparticle energies with their ground state, 5 runs (18 atoms): from 68 s (2 k-points, 858 bands, 100 eV screening cutoff) to 7.1 min (16 k-points, 858 bands, 100 eV screening cutoff) on 4 vCPUs, summing to 18 min.", "G₀W₀@r²SCAN quasiparticle energies with their ground state (18 atoms, 2 k-points, 3,437 bands, 260 eV screening cutoff): 6.4 min on 16 vCPUs (AMD EPYC).", "r²SCAN single point with band energies, 2 runs (18 atoms, 36 k-points): 7 s (bands at 1 k-point) and 18 s (bands at 2 k-points) on 4 vCPUs.", "r²SCAN+SOC single point with band energies (18 atoms, 36 k-points, with a search for the band edges): 1.9 min on 16 vCPUs (AMD EPYC).", "Together these used 3.4 vCPU-hours."]}}